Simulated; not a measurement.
{"formula": "Bi2CuTiS5", "space_group": "Cmc2_1", "property": "magnetic moments under pressure", "method": {"name": "r²SCAN+rVV10, from cells of slightly less and more volume with the shape and atoms relaxed, at 0 K", "program": "dft", "known_error": "In our tests of r²SCAN on three strongly magnetic metals, the net moment's fall with pressure was within 12% of the measured one in two of them, but three times too small in YFe₂, and in 29 crystals whose d ln m/d ln V was 1 or more, another meta-GGA found no magnetic order in half, and typically differed by a factor of two in the rest."}, "notes": ["The values leave out spin–orbit coupling.", "The remaining notes are on the crystal's structure and ground state.", "r²SCAN+rVV10 can give a metal moments that are too large, or that the real one lacks, and can choose the wrong order."], "caution": "Some of these results are doubtful; see the notes after them.", "values": {"log_moment_slope_with_log_volume": null, "hydrostatic_bulk_modulus_GPa": null}, "structure": {"cell": {"a": 3.635, "b": 16.402, "c": 12.33}, "sites": [["Bi", "4a", 0, 0.1239, 0], ["Bi", "4a", 0, 0.1207, 0.3542], ["Cu", "4a", 0, 0.4351, 0.1343], ["Ti", "4a", 0, 0.1869, 0.7051], ["S", "4a", 0, 0.0482, 0.7414], ["S", "4a", 0, 0.2852, 0.3465], ["S", "4a", 0, 0.3057, 0.071], ["S", "4a", 0, 0.3487, 0.6938], ["S", "4a", 0, 0.4938, 0.4781]], "relaxed_in": "r²SCAN+rVV10", "starting_structure": "a calculated one from the Alexandria database"}, "ground_state": {"method": "r²SCAN+rVV10", "program": "dft", "energy_above_hull_meV_per_atom": 95, "magnetic_order": "ferromagnetic", "kind_of_order_is_decided_in_this_method": false}, "notes_on_the_results": {"notes": ["Under pressure the cell shears or folds, by up to 9.7%, so no slope is given.", "Its elastic constants didn't settle whether the structure is mechanically stable, and these results are for it with its symmetry kept.", "The remaining notes are on the crystal's structure and ground state.", "The magnetic order is undecided, since the lowest states are too close to rank with confidence.", "Spin–orbit coupling takes the ground state's largest spin moment from 0.28 to 0.08 μB."]}, "run_times": {"this_property": ["r²SCAN+rVV10 relaxation in a fixed cell, 6 runs (18 atoms, 240 k-points, spin-polarised): from 4.5 min (8 steps) to 9.9 min (12 steps) on 16 vCPUs (Intel Xeon), summing to 38 min."]}}